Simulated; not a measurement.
{"formula": "K3PtH5", "space_group": "P4/mbm", "property": "lattice thermal conductivity", "of": {"temperature_K": 300}, "method": {"name": "the phonons' Boltzmann equation with three-phonon, four-phonon and isotope scattering, and wave-like tunnelling between branches, on forces from r²SCAN", "program": "The DFT code, phono3py 4.13 and FourPhonon 1.3, with our own scripts for the force constants", "known_error": "In our tests near 300 K, some in PBEsol, crystals that were too anharmonic for this method or had imaginary modes came out at 0.3 to 4 times the measured value."}, "notes": ["The crystal is taken as perfectly ordered, and any mixing of its elements on one kind of site, as in a solid solution, would usually lower the conductivity, and greatly if their masses differ widely.", "An element's sites are numbered in the order in which the structure lists them.", "Wavevectors q are in the reciprocal axes of the conventional cell.", "The values leave out spin–orbit coupling.", "The remaining notes are on the crystal's structure and ground state.", "The gap in r²SCAN is typically 20 to 30% too narrow, by our tests."], "caution": "Some of these results are doubtful; see the notes after them.", "values": {"conductivity_W_per_m_K": null}, "structure": {"cell": {"a": 7.356, "c": 5.719}, "sites": [["K", "2a", 0, 0, 0], ["K", "4h", 0.1833, 0.6833, 0.5], ["Pt", "2d", 0, 0.5, 0], ["H", "2b", 0, 0, 0.5], ["H", "8k", 0.3869, 0.8869, 0.2011]], "relaxed_in": "r²SCAN", "starting_structure": "a calculated one from the Materials Project"}, "ground_state": {"method": "r²SCAN", "program": "dft", "energy_above_hull_meV_per_atom": 4, "magnetic_order": "none"}, "notes_on_the_results": {"notes": ["The conductivity isn't settled, since the calculation gives its phonons a mean width of 26.4% of their frequencies, counting none as over 100%, which is too wide for the method, whose limit is 8%. That width may be the method's error, since the crystal has stiff bonds, with phonons up to 2118 cm⁻¹, and where such bonds swing, as in a molecular ion, this method can overstate four-phonon scattering. Without four-phonon scattering, whose calculated rates are unsure once they are so high, the mean width would be 3.5%. The fitted force constants give no imaginary phonon.", "The solution itself came to 1.04 W/(m K), as a mean over directions. That and the figures below may be far off, and count as no values. In our tests, crystals that were too anharmonic mostly came out at 0.4 to 0.9 times their measured conductivities, but CuI at 4 times. The force constants were fitted to the forces in 66 randomly displaced supercells, with Born charges found by perturbation theory with r²SCAN.", "By direction, the solution came to 0.90 W/(m K) in the plane of a and b, and 1.33 along c.", "The heat capacity is 1.54 MJ/(m³ K). In displacements as large as classical thermal motion's, the cubic forces are 24% of the harmonic ones. The strongest bonds set that figure, which says little of a loosely held atom. Over all the modes, most of which carry little heat, the phonons' widths are on average 26.4% of their frequencies, and would be 3.5% without four-phonon scattering. Four-phonon collisions make 37% of the scattering of those that carry the heat.", "Half of the heat is carried by phonons below 37 cm⁻¹, and nine tenths below 148, in a spectrum that reaches 2118 and whose widest gap runs from 820 to 1709. Half is carried by free paths of over 2.2 nm, in modes that hold 1.9% of the heat capacity. Half is carried by phonons that are faster than 1.6 km/s, and half by those that live longer than 2.2 ps. These medians follow whichever modes still carry the heat, so more scattering can raise them.", "By frequency, in steps of 100 cm⁻¹ from zero, the shares of the heat are 68, 24, 0, 0, 0 and 5%, with 3% above 600. By branch, counted from the lowest at each wavevector, the first 6 carry 12, 21, 23, 2, 4 and 2%, and the other 48 together 37%.", "These are the 8 modes with the largest shares of the heat on this mesh of 441 wavevectors, each with its number of equivalent wavevectors, its frequency, speed and lifetime, and their joint share: branch 2 at q = (1/7, 0, 0), ×4, 14 cm⁻¹, 2.0 km/s, 21 ps, 5.5%; branch 3 at q = (0, 0, 1/9), ×2, 22 cm⁻¹, 3.4 km/s, 15 ps, 5.4%; branch 3 at q = (1/7, 0, 1/9), ×8, 29 cm⁻¹, 3.0 km/s, 5.1 ps, 5.0%; branch 3 at q = (1/7, 0, 0), ×4, 19 cm⁻¹, 2.8 km/s, 6.5 ps, 3.2%; branch 3 at q = (1/7, 1/7, 1/9), ×8, 35 cm⁻¹, 2.8 km/s, 3.4 ps, 2.6%; branch 2 at q = (1/7, 0, 1/9), ×8, 17 cm⁻¹, 1.9 km/s, 7.0 ps, 2.6%; branch 3 at q = (1/7, 1/7, 0), ×4, 29 cm⁻¹, 2.9 km/s, 4.6 ps, 2.1%; branch 1 at q = (1/7, 0, 0), ×4, 11 cm⁻¹, 1.6 km/s, 12 ps, 2.1%. The modes nearest Γ also stand for the longer waves that the mesh misses, so their shares, and those of the lowest frequencies, depend on the mesh. The four-phonon rates are sampled at random, so the lifetime and share of a mode that is scattered mostly that way can be far off.", "It would be 42% higher without four-phonon scattering, the same with one isotope of each element, and the same by relaxation times, which treat every collision as resisting the flow. Tunnelling between modes gives 65% of it, or 0.68 W/(m K), which is left out of the shares of the heat above. Our own correction for the longest sound waves, which phono3py's mesh samples poorly, gives 5% of the conductivity. In grains of 100 nm, whose walls scatter every phonon, it is 1.01 W/(m K), or 97% as much. That includes 0.68 W/(m K) of tunnelling, which was calculated again with the walls' scattering added to the modes' widths. Of the heat in those grains, tunnelling aside, half is carried below 45 cm⁻¹ and nine tenths below 152, and the lowest three branches carry 52%. With tunnelling, the conductivity within such a grain is 0.87 W/(m K) along a, 0.87 along b and 1.29 along c. Tunnelling isn't calculated again for the mean values without four-phonon scattering and with one isotope of each element, but is held at 0.68 W/(m K).", "By the fitted force constants, the lowest optical mode at Γ is 51 cm⁻¹, moving the atoms mostly along c, with 83% of its kinetic energy on Pt and 15% on K (15% on K2); and the lowest mode of the waves that double the cell, at Z, is 34 cm⁻¹, with 55% of its kinetic energy on K (34% on K1 and 21% on K2) and 44% on Pt. Under 40 cm⁻¹ the fit can be off by tens of cm⁻¹, and can hide a weak instability. A mode can be low because its atoms are heavy, so these shares needn't show which atom is held most loosely.", "At 300 K its phonons are strongly damped. Heat then also shifts their frequencies, which is left out, and can change the value by a third or more. The widths and the four-phonon share may be too high, and the conductivity too low, since the crystal has stiff bonds, with phonons up to 2118 cm⁻¹, and where such bonds swing, as in a molecular ion, this method can overstate four-phonon scattering. Hydrogen's zero-point motion is large, and its effect on the force constants is left out. In our test, r²SCAN gave LiH 1.5 times its measured conductivity, and NaH 3 times a pressed pellet's.", "A separate calculation of its harmonic spectrum, by frozen waves, found no imaginary mode at its own wavevectors."]}, "run_times": {"this_property": ["Drawing of randomly displaced supercells: 2 s on 4 vCPUs (AMD EPYC).", "r²SCAN single point, 70 runs: from 8 s (54 atoms, 2×2×2 k-mesh) to 39 s (72 atoms, 2×2×2 k-mesh) on 16 vCPUs, summing to 16 min.", "r²SCAN DFPT permittivity and Born charges with their ground state (18 atoms, 36 k-points, further k-points of its own for the field's response): 9 s on 16 vCPUs (AMD EPYC).", "phono3py and FourPhonon, phonon Boltzmann transport with three-phonon scattering and randomly sampled four-phonon processes, after a fit of force constants to given forces (18 atoms, 441 three-phonon q-points): 2.5 min on 16 vCPUs (AMD EPYC).", "Together these used 5.0 vCPU-hours."]}}